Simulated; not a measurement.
{"formula": "KSnH3", "space_group": "P2_1/m", "property": "spin–orbit splittings at the band edges", "method": {"name": "r²SCAN with spin–orbit coupling", "program": "dft", "known_error": "In our tests on 11 semiconductors with no atom heavier than tellurium, r²SCAN's split-off energies were typically 5% under the measured ones (in Carrier and Wei, arXiv:cond-mat/0403409), while its gaps are usually too narrow, and its spin splittings have had only one test against measurement (Sakano et al., arXiv:1205.3005)."}, "notes": ["The bands, and so the gap, were made self-consistent with spin–orbit coupling, with no atom moved.", "The crystal has an inversion, which with time reversal keeps every level twofold, so no band's spins are split.", "Coordinates of k are in the reciprocal axes of the conventional cell.", "The remaining notes are on the crystal's structure and ground state.", "The gap in r²SCAN is typically 20 to 30% too narrow, by our tests."], "caution": "The crystal's structure or ground state is in some doubt; see the notes after the results.", "structure": {"cell": {"a": 4.95, "b": 5.615, "c": 7.212, "beta": 107.3}, "sites": [["K", "2e", 0.155, 0.25, 0.2797], ["Sn", "2e", 0.3946, 0.25, 0.8349], ["H", "2e", 0.7516, 0.25, 0.8209], ["H", "4f", 0.2953, 0.0212, 0.6496]], "relaxed_in": "r²SCAN", "starting_structure": "a calculated one from the Alexandria database"}, "values": {"r²SCAN_gap_without_the_coupling_eV": 2.23, "r²SCAN_gap_with_the_coupling_eV": 2.22, "valence_top_at": "Γ", "conduction_bottom_at": "near k = (0, 0.15, 0)", "valence_spin_splitting_meV": 0, "valence_spin_splitting_coefficient_α_eV_Å": 0, "conduction_spin_splitting_meV": 0, "conduction_spin_splitting_coefficient_α_eV_Å": 0}, "ground_state": {"method": "r²SCAN", "program": "dft", "energy_above_hull_meV_per_atom": 46, "magnetic_order": "none"}, "notes_on_the_results": {"notes": ["Without the coupling, neither edge is a threefold level that lies clear of the other bands, so no split-off energy is given.", "The remaining notes are on the crystal's structure and ground state.", "Another structure of this formula, one built by analogy with a form of KSiH₃, in space group Pnma, lies 8 meV per atom below the crystal."]}, "run_times": {"this_property": ["r²SCAN+SOC single point with band energies (10 atoms, 48 k-points, with a search for the band edges over many further k-points): 3 s on 16 vCPUs (AMD EPYC)."]}}